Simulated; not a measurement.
{"formula": "Mn2TaSe6", "space_group": "C2/m", "property": "one free layer's structure and bands, and the energy to peel it off the crystal", "method": {"name": "r²SCAN+rVV10", "program": "dft", "known_error": "Layers with moments or a Hubbard U are all but untested against measurement, and in our tests of r²SCAN+rVV10 on others its exfoliation energies lay within the wide scatter of measurements for three crystals and 35% under the one measurement for a fourth, and of gapless layers only graphene has been compared, whose work function it put 0.3 eV too low."}, "notes": ["The layer's values leave out spin–orbit coupling.", "The free layer keeps the order of spins that it has within the crystal, and no other was tried.", "r²SCAN can give a metal moments that the real one lacks, so the layer's may be false, and so may the bands that it has with them.", "The shortest contact between the crystal's layers is Se–Se.", "The layer was relaxed with about 14 Å of vacuum between its images, keeping its symmetry, and wasn't tested for distortions or unstable vibrations. Its cell is converged to about 0.3% by its stress, with any steps made between relaxations in fixed cells.", "The space group and the ground state are the bulk crystal's, as are the sizes of the errors in the later notes, though their warnings about the method hold for the layer too.", "The remaining notes are on the crystal's structure and ground state.", "Without a U, r²SCAN+rVV10 can turn an insulating sulfide or selenide with moments into a metal, as r²SCAN did GaV₄S₈ in our tests, though most such metals had no gap in HSE06 either.", "r²SCAN+rVV10 can give a metal moments that are too large, or that the real one lacks, and can choose the wrong order."], "caution": "Some of these results are doubtful; see the notes after them.", "structure": {"free_layer": {"layer_group_in_its_standard_setting": "c2/m11", "cell": {"a": 3.561, "b": 9.409, "gamma": 100.91}, "columns": ["element", "x", "y", "height_Å", "moment_within_its_sphere_μB"], "atoms": [["Mn", 0.6674, 0.3348, -0.002, 3.43], ["Mn", 0.3326, 0.6652, 0.002, 3.43], ["Ta", 0.0, 0.0, 0.0, 0.23], ["Se", 0.4411, 0.8822, -1.536, -0.04], ["Se", 0.1122, 0.2245, -1.489, -0.07], ["Se", 0.7763, 0.5525, -1.408, -0.16], ["Se", 0.2237, 0.4475, 1.408, -0.16], ["Se", 0.8878, 0.7755, 1.489, -0.07], ["Se", 0.5589, 0.1178, 1.536, -0.04]], "relaxed_in": "r²SCAN+rVV10"}, "bulk_crystal": {"cell": {"a": 13.442, "b": 3.565, "c": 8.612, "beta": 106.74}, "sites": [["Mn", "4i", 0.3325, 0, 0.6665], ["Ta", "2a", 0, 0, 0], ["Se", "4i", 0.1444, 0, 0.5233], ["Se", "4i", 0.1955, 0, 0.1408], ["Se", "4i", 0.4726, 0, 0.2018]], "relaxed_in": "r²SCAN+rVV10", "starting_structure": "a calculated one from the Alexandria database"}}, "values": {"exfoliation_energy_meV_per_Å2": 22.0, "exfoliation_energy_meV_per_atom": 81, "layer_band_gap_eV": 0.0, "layer_states_at_fermi_level_per_eV_per_atom": 0.29, "layer_band_overlap_eV": 0.52, "layer_work_function_eV": 5.17, "layer_magnetic_order": "ferromagnetic", "layer_net_moment_μB_per_formula_unit": 6.87, "layer_thickness_between_outermost_nuclei_Å": 3.07, "layer_strain_when_freed_percent": {"least": -0.4, "greatest": -0.1}, "layer_spacing_in_the_crystal_Å": 5.98, "shortest_contact_between_layers_Å": 3.61}, "ground_state": {"method": "r²SCAN+rVV10", "program": "dft", "energy_above_hull_meV_per_atom": 26, "magnetic_order": "ferromagnetic"}, "notes_on_the_results": {"notes": ["The layer's bands overlap only slightly, and the method makes gaps too narrow, so the real layer may have one."]}, "run_times": {"this_property": ["r²SCAN+rVV10 single point, 12 runs (9 atoms, spin-polarised): from 22 s (96 k-points, cell with vacuum) to 99 s (1,056 k-points) on 16 vCPUs (AMD EPYC), summing to 13 min.", "r²SCAN+rVV10 relaxation in a fixed cell, 4 runs (9 atoms, 96 k-points, spin-polarised, cell with vacuum): from 32 s to 61 s (both of those: 4 steps) on 16 vCPUs (AMD EPYC), summing to 2.9 min.", "r²SCAN+rVV10 single point with band energies, 3 runs (9 atoms, 96 k-points, spin-polarised, cell with vacuum): from 32 s (bands at 25 k-points) to 46 s (bands at 114 k-points) on 16 vCPUs (AMD EPYC), summing to 1.9 min.", "Together these used 4.8 vCPU-hours."]}}